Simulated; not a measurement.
{"formula": "CaAu5", "space_group": "F-43m", "property": "surface energy and work function", "of": {"face": "(1 1 1)", "terminations": ["Au, with Au at 0.56 Å and Ca at 1.12 Å beneath it as cut", "3 Au, with Ca at 1.69 Å beneath it as cut"]}, "method": {"name": "r²SCAN on a slab", "program": "our DFT code", "known_error": "In our r²SCAN tests, work functions were 0.2 eV too low on average and up to 0.7 (37 faces of 16 crystals), and five elements' mean surface energies within 21% of measurement; compounds' are untested."}, "notes": ["The surface stress is rough: in our test on one face of a metal, it went from 0.8 to 1.9 N/m with the mesh and the thickness.", "The cut breaks 34.2 Au–Au (2.75 to 3.23 Å) and 15.2 Ca–Au (3.23 to 3.37 Å) bonds per nm², for the two new faces together.", "The slab's two sides differ, so its energy and stress are their means, and any pair of numbers is in the order of the terminations.", "The slab is bare and stoichiometric. A learned potential (PET-OMat) chose its cut and starting positions, from which r²SCAN relaxed it, with its middle held. A reconstruction may have been missed, and no other thickness was tried.", "The values leave out spin–orbit coupling."], "caution": "The crystal's structure or ground state is in some doubt; see the notes after the results.", "structure": {"cell": {"a": 7.794}, "sites": [["Ca", "4a", 0, 0, 0], ["Au", "4c", 0.25, 0.25, 0.25], ["Au", "16e", 0.6247, 0.6247, 0.6247]], "relaxed_in": "r²SCAN", "starting_structure": "a calculated one from the Materials Project", "slab": {"atoms": 18, "thickness_A": 13.5, "surface_cell": {"a": 5.51, "b": 5.51, "gamma": 120.0}}}, "values": {"mean_surface_energy_J_per_m2": 0.85, "work_function_eV": [4.62, 4.84], "mean_tensile_surface_stress_averaged_over_directions_N_per_m": 1.6, "outer_atoms_move_out_from_slab_middle_A": [{"Au": -0.36}, {"Au": -0.01}]}, "ground_state": {"method": "r²SCAN", "program": "our DFT code", "energy_above_hull_meV_per_atom": 1, "magnetic_order": "none"}, "notes_on_the_results": {"notes": ["Another cut of this face gives 0.88 J/m², as the mean of its two sides.", "The remaining notes are on the crystal's structure and ground state.", "Only estimates put some other structures of this formula higher, so one may still be lower. They rest partly on a stored DFT result in VASP's r²SCAN+rVV10, shifted by a fit to the scale of our DFT code's r²SCAN, and partly on a structure that a learned potential relaxed, and DFT didn't."]}, "run_times": {"this_property": ["The learned potential PET-OMat, first guess at the structure, which DFT may not use (6 atoms): 9 s on 4 vCPUs (AMD EPYC).", "The learned potential PET-OMat, screening and relaxations of candidate slabs, 3 runs (at most 112 atoms): from 32 s (1 face) to 2.9 min (7 faces) on 16 vCPUs, summing to 4.8 min.", "Our DFT code, r²SCAN relaxation in a fixed cell, 6 runs (cell with vacuum): from 21 s (18 atoms, 49 k-points, 4 steps) to 2.6 min (30 atoms, 35 k-points, 6 steps) on 16 vCPUs (AMD EPYC), summing to 7.4 min.", "Our DFT code, r²SCAN single point, 8 runs: from 20 s (18 atoms, 100 k-points, cell with vacuum) to 2.7 min (30 atoms, 70 k-points, cell with vacuum) on 16 vCPUs, summing to 11 min.", "Our DFT code, r²SCAN single point, 3 runs (6 atoms): from 69 s (1,500 k-points) to 2.1 min (1,680 k-points) on 4 vCPUs (AMD EPYC), summing to 4.5 min.", "Together these used 6.6 vCPU-hours.", "These runs were for 6 cuts of its faces together."]}}